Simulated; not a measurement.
{"formula": "ScNbO4", "space_group": "Pnc2", "property": "point defect", "of": {"defect": "interstitial H"}, "method": {"name": "DD-RSH-CAM supercell at one k-point, with the atoms held where r²SCAN left them after a search in PBEsol, and corrected for its size", "program": "VASP 6.6.1, with our DFT code for the band gap and the permittivities, and pydefect 0.10.1 for the correction"}, "notes": ["Charges from +1 to −3 were calculated, in a supercell of 96 atoms whose images lie 11.2 Å apart. There, at one mean-value k-point, away from Γ, VASP relaxed 18 defect structures with PBEsol, and then, with r²SCAN, the best at each charge that the defect held. A relaxation stops, often at its first step in the second functional, once it is predicted to gain under 4 meV more in the first or 8 meV in the second, and that gain is counted. One that runs out of steps may have up to 50 meV left. The size correction (after Kumagai and Oba) uses a static permittivity of 18 to 29 by axis.", "Only its likeliest places were calculated, so a lower one may have been missed. Only the nearest neighbours are listed, so longer bonds may be left out.", "The remaining notes are on the crystal's structure and ground state.", "In a wide-gap oxide of Ti, V, Nb, Ta, Mo or W, the gap in r²SCAN is typically 0 to 15% below the measured edge of absorption, by our tests."], "caution": "Some of these results are doubtful; see the notes after them.", "structure": {"cell": {"a": 5.104, "b": 4.813, "c": 5.705}, "sites": [["Sc", "2a", 0, 0, 0], ["Nb", "2b", 0.5, 0, 0.3667], ["O", "4c", 0.189, 0.2115, 0.2853], ["O", "4c", 0.337, 0.7397, 0.5658]], "relaxed_in": "r²SCAN", "starting_structure": "a calculated one from the Alexandria database"}, "values": {"host_band_gap_eV": 5.91, "stable_charges": null, "transition_levels": [{"charges": "+1/0", "above_valence_band_eV": 4.71, "below_conduction_band_eV": 1.2}]}, "ground_state": {"method": "r²SCAN", "program": "our DFT code", "energy_above_hull_meV_per_atom": 14, "magnetic_order": "none"}, "notes_on_the_results": {"notes": ["VASP then ran DD-RSH-CAM on five of the defect's structures and on the perfect cell, with the atoms held. Those are the states that were stable in r²SCAN or might become so, and the hybrid hasn't tested any other charge. The valence-band top is the perfect cell's highest level, moved by r²SCAN's step from its k-point to the true top, and the gap of 5.9 eV is DD-RSH-CAM's by our DFT code. DD-RSH-CAM's share of exact exchange falls from 100% at short range to 20% at long range, which is the inverse of the crystal's electronic permittivity, and is half way between at 0.3 Å. Where a band edge is made of d levels whose shell isn't full, DD-RSH-CAM's gap can be far too wide: by 1 to 3 eV in the monoxides from MnO to NiO (Liu et al., 2020, J. Phys.: Condens. Matter 32, 015502). In our tests it is 0.7 eV too wide in TiO₂, whose shell is empty, and in LiCoO₂, whose cobalt has no moment, it is 6.5 eV where HSE06 gives 4.2.", "The study in r²SCAN has these doubts. The closed shell at a charge of −1 came out unstable beside a stable open one, from whose structure it wasn't started. So a lower form or spin of it may have been missed, and its energy and levels aren't settled. A charge more negative than −1 would be unusual for this defect, and isn't counted. Its last electrons may be trapped on the host's atoms beside it. Whether a charge more negative than −1 is stable isn't known, since that turns on an energy that this method can't give. The hybrid ran only on its structures, so a level beside a charge of −1 and −2 isn't settled here either.", "As the Fermi level rises through the gap, the defect's charge seems to go from +1 to 0, then −2, then −3. (+1/0) lies 4.71 eV above the valence-band top and 1.20 eV below the conduction-band bottom. (0/−2) isn't settled, and came out 5.47 eV above the valence-band top and 0.44 eV below the conduction-band bottom. It takes more than one electron at once (negative U), and there the charge −1 lies 0.61 eV higher. (−2/−3) isn't settled, and came out 5.75 eV above the valence-band top and 0.16 eV below the conduction-band bottom.", "Counting from the valence-band top, the study from r²SCAN's energies, in HSE06's gap of 4.9 eV, has (+1/0) at 4.10 eV; (0/−2) at 4.49 eV; (−2/−3) at 4.64 eV. That puts (+1/0) 0.81 eV, (0/−2) 0.43 eV and (−2/−3) 0.28 eV below HSE06's conduction-band bottom. Not all of that study's levels are settled.", "At a charge of +1, it has 1 O at 1.00 Å. At a charge of 0, with one unpaired electron and 71% of the atoms' spin on one Nb, it has 1 O at 1.00 Å. At a charge of −2, with one unpaired electron and 61% of the atoms' spin on one Nb, it has 2 Nb at 1.88 to 2.04 Å and 3 O at 2.02 to 2.28 Å, and one O atom has moved 0.8 Å away from it. At a charge of −3, it has 1 Nb at 1.81 Å and 1 O at 2.03 Å, and one O atom has moved 0.9 Å away from it.", "At a charge of 0, DD-RSH-CAM leaves a force of 1.4 eV/Å, net of any in the perfect cell, on an atom, so that state might gain up to some tenths of an eV by relaxing.", "That near the conduction-band bottom, and at so high a charge, (−2/−3) may not lie in the gap at all, given the error of the correction for the cell's size.", "The remaining notes are on the crystal's structure and ground state.", "The crystal lies 14 meV per atom above another structure of this formula, one from the Materials Project in space group P2/c."], "on_the_method": {"known_error": "This sort of defect wasn't checked systematically, but donors' levels deeper than 0.1 eV were 0.4 eV from measured ones on average, and anion vacancies' 0.2 eV."}}, "run_times": {"this_property": ["Our DFT code, r²SCAN DFPT permittivity and Born charges with their ground state (12 atoms, 72 k-points, further k-points of its own for the field's response): 11 s on 16 vCPUs (AMD EPYC).", "Our DFT code, RPA@r²SCAN dielectric matrix at one q-point with its ground state (12 atoms, 4 k-points, 1,258 empty bands, 150 eV screening cutoff): 29 s on 16 vCPUs (AMD EPYC).", "Our DFT code, DD-RSH-CAM single point (12 atoms, 36 k-points): 24 s on 16 vCPUs (Intel Xeon).", "Our DFT code, DD-RSH-CAM's screened stand-in single point with band energies (12 atoms, 36 k-points, bands at 2 k-points): 29 s on 16 vCPUs (AMD EPYC).", "Our DFT code, r²SCAN single point (12 atoms, 72 k-points): 8 s on 4 vCPUs (AMD EPYC).", "Our DFT code, HSE06 single point with band energies (12 atoms, 36 k-points, bands at 2 k-points): 35 s on 16 vCPUs (AMD EPYC).", "Our DFT code, r²SCAN single point with band energies (12 atoms, 128 k-points, bands at 4 k-points): 10 s on 4 vCPUs (AMD EPYC).", "Our DFT code, r²SCAN DFPT Γ-point phonons, permittivity and Born charges with their ground state (12 atoms, 72 k-points, further k-points of its own for the field's response): 21 s on 16 vCPUs (AMD EPYC).", "pydefect, finite-size charge corrections, 24 runs: 2 to 3 s each on 4 vCPUs, summing to 52 s.", "Its runs, timed or not, include those on the perfect crystal, and the semilocal search for the defect's structures."]}}